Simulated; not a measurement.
{"formula": "FeOTe", "space_group": "Pmma", "property": "relaxed structure and formation energy", "method": {"name": "r²SCAN+rVV10", "program": "dft", "known_error": "On layered crystals in our tests, it missed measured formation enthalpies by 0.08 eV per atom and volumes by 1.9% on average. Its competing phases and elements may have used any of our builds. Put on one zero, their energies agreed within 0.13 meV per atom in nine of ten, but about one magnetic run in fifty ended in another state."}, "notes": ["A learned potential took the relaxation's first steps, and DFT finished it. No distortion of lower symmetry was looked for, except any that an order of spins or orbitals brings, so the crystal may be unstable against one.", "The values with spin–orbit coupling rest on a further run, with no atom moved and the spins started along c. All the others leave it out.", "The hull is built from a list of measured and predicted phases of these elements, in the same method. Most of those were relaxed by a learned potential and then loosely by DFT, which in a few left the potential's cell as it was.", "In our tests the cohesive energies of 22 transition metals missed by 0.4 eV per atom on average, and a compound carries its elements' errors in proportion.", "The states at the Fermi level are averaged over about 0.1 eV.", "Without a U, r²SCAN+rVV10 can turn an insulating oxide or halide with moments into a metal.", "r²SCAN+rVV10 can give a metal moments that are too large, or that the real one lacks, and can choose the wrong order."], "caution": "Some of these results are doubtful; see the notes after them.", "structure": {"cell": {"a": 4.43, "b": 5.801, "c": 3.903}, "sites": [["Fe", "2e", 0.25, 0, 0.2468], ["O", "2e", 0.25, 0, 0.7473], ["Te", "2f", 0.25, 0.5, 0.2502]], "relaxed_in": "r²SCAN+rVV10", "before_relaxation": {"source": "a calculated one from the Alexandria database", "space_group": "P4/mmm", "cell": {"a": 2.932, "c": 7.327}, "sites": [["Fe", "1a", 0, 0, 0], ["O", "1c", 0.5, 0.5, 0], ["Te", "1b", 0, 0, 0.5]]}}, "values": {"formation_energy_eV_per_atom": -0.788, "energy_above_hull_meV_per_atom": 216, "cohesive_energy_eV_per_atom": 4.21, "band_gap_eV": 0.0, "states_at_fermi_level_per_eV_per_atom": 0.56, "unenhanced_sommerfeld_coefficient_mJ_per_K2_per_mol_of_atoms": 1.32, "density_g_per_cm3": 6.6, "volume_Å3_per_atom": 16.72, "magnetic_order": "antiferromagnetic", "kind_of_order_is_decided_in_this_method": true, "net_moment_μB_per_formula_unit": 0.0, "formation_energy_with_spin_orbit_eV_per_atom": -0.784, "band_gap_with_spin_orbit_eV": 0.0, "states_at_fermi_level_with_spin_orbit_per_eV_per_atom": 0.56, "dimensions_of_bonding": 3, "is_polar": false, "nearest_neighbours_Å": {"Fe–O": 1.95, "Fe–Te": 2.9}, "neighbours": {"Fe": "4 O (2 at 1.95 and 2 at 2.21 Å, the nearest two 180° apart) and 2 Te at 2.90 Å [FeO₄Te₂ octahedron, uneven bonds]", "O": "4 Fe (2 at 1.95 and 2 at 2.21 Å, the nearest two 180° apart)", "Te": "2 Fe at 2.90 Å and 4 Te at 2.95 Å"}, "shortest_distances_of_other_pairs_Å": {"Fe–Fe": 2.94}, "lowest_mixture_of_other_formulas": [{"formula": "Fe3O4", "space_group": "Fd-3m", "share_of_atoms": 0.583, "formation_energy_eV_per_atom": -1.677, "structure_is_from": "the Materials Project"}, {"formula": "FeTe2", "space_group": "Pnnm", "share_of_atoms": 0.25, "formation_energy_eV_per_atom": -0.103, "structure_is_from": "the Materials Project"}, {"formula": "Te", "share_of_atoms": 0.167}], "energy_above_that_mixture_meV_per_atom": 216}, "notes_on_the_results": {"notes": ["The crystal's structure is within 0.1 Å of space group Cmmm.", "The crystal's relaxation began in space group P4/mmm with 3 atoms in the primitive cell, and didn't keep that symmetry.", "Through its 4 O and 2 Te, Fe shares edges with 4 Fe, and corners with 6 Fe (Fe–O/Te–Fe 179 to 180°).", "The formation energy is relative to ferromagnetic bcc Fe, O₂ molecules and trigonal Te.", "Another structure of this formula, one from Alexandria in space group Pm, lies 72 meV per atom below the crystal. That structure has a formation energy of −0.861 eV per atom and 17.9 Å³ per atom, and is listed with 6 atoms in its primitive cell. On its own mesh of k-points, that structure's gap is zero in r²SCAN+rVV10 (a full calculation may find another magnetic order, and a gap that differs by about 1 eV).", "Against the structure on which the magnetic orders were first compared, the lowest one's relaxation strains the crystal by up to 6.8%."]}, "run_times": {"relaxation_and_ground_state": ["The learned potential PET-OMat, first guess at the structure, which DFT may not use (3 atoms): 6 s on 4 vCPUs (Intel Xeon).", "r²SCAN+rVV10 single point, 17 runs: from 6 s (3 atoms, 968 k-points, light settings) to 13 s (6 atoms, 400 k-points, spin-polarised, light settings) on 4 vCPUs, summing to 2.7 min.", "r²SCAN+rVV10 single point, 8 runs (spin-polarised): from 10 s (12 atoms, 250 k-points, light settings) to 33 s (12 atoms, 1,024 k-points) on 16 vCPUs (AMD EPYC), summing to 2.2 min.", "r²SCAN+rVV10 relaxation, 2 runs (3 atoms, spin-polarised): 17 s (810 k-points, 6 steps) and 20 s (600 k-points, 9 steps) on 4 vCPUs (AMD EPYC).", "r²SCAN+rVV10 relaxation, 8 runs (spin-polarised): from 8 s (6 atoms, 392 k-points, 5 steps) to 60 s (12 atoms, 1,024 k-points, 6 steps) on 16 vCPUs (AMD EPYC), summing to 3.6 min.", "r²SCAN+rVV10 single point, 2 runs (6 atoms, spin-polarised, light settings): 14 s (490 k-points) and 16 s (512 k-points) on 4 vCPUs (AMD EPYC).", "r²SCAN+rVV10 single point with band energies (12 atoms, 1,024 k-points, bands at 168 k-points, spin-polarised): 37 s on 16 vCPUs (AMD EPYC).", "r²SCAN+rVV10 single point with density of states (12 atoms, 147 k-points, 1,176-point k-mesh for the density of states, spin-polarised): 25 s on 16 vCPUs (AMD EPYC).", "r²SCAN+rVV10+SOC single point with density of states (12 atoms, 147 k-points, 1,176-point k-mesh for the density of states): 76 s on 16 vCPUs (AMD EPYC).", "Together these used 2.4 vCPU-hours."]}}